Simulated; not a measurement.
{"formula": "Lu4Ir7Ge6", "space_group": "Im-3m", "property": "electron–phonon coupling and superconductivity", "method": {"name": "Harmonic phonons and their coupling to the electrons by linear response in r²SCAN, without spin–orbit coupling, and then the isotropic Eliashberg equations, with an assumed μ* of 0.13, the conventional value (arXiv:cond-mat/9604124), which we take at the phonons' root mean square energy", "program": "dft", "known_error": "In our tests on 39 superconductors it gave 0.3 to 5.5 times the measured transition temperature, and typically 1.3 times, on 20 its λ was typically 1.5 times the value inferred from experiment, and a few metals that hardly superconduct, or don't, got transitions of up to 12 K."}, "notes": ["The mesh of phonons stands for a supercell 14 Å wide. The electrons' smearing of 0.4 eV, with which the phonons were calculated, can hide a weak charge-density wave. For the sums over the Fermi surface, the phonons and their coupling were interpolated onto a much denser mesh.", "Spin–orbit coupling is left out, which may matter with Ir.", "A transition temperature of zero means that none was found down to 0.1 K."], "values": {"electron_phonon_coupling_lambda": 0.22, "lambda_by_the_element_that_moves": {"Lu": 0.06, "Ir": 0.1, "Ge": 0.07}, "three_lowest_branches_share_of_lambda_percent": 6, "most_strongly_coupled_share_of_the_zone_that_gives_half_of_lambda_percent": 44, "superconducting_temperature_K": 0.0, "superconducting_temperature_at_other_mu_star_K": {"0.10": 0, "0.16": 0}, "superconducting_temperature_anisotropic_K": 0.0, "sommerfeld_coefficient_with_phonon_enhancement_mJ_per_K2_per_mol_of_formula_units": 15, "states_of_both_spins_at_fermi_level_per_eV_per_atom": 0.3, "plasma_energy_eV": 2.7, "root_mean_square_fermi_speed_1e6_m_per_s": 0.39, "coupling_weighted_logarithmic_mean_phonon_energy_meV": 16, "coupling_weighted_root_mean_square_phonon_energy_meV": 18, "lambda_times_mean_square_phonon_energy_meV2": 76, "phonon_energy_below_which_half_of_lambda_lies_meV": 16, "highest_phonon_energy_meV": 32}, "structure": {"cell": {"a": 8.272}, "sites": [["Lu", "8c", 0.25, 0.25, 0.25], ["Ir", "2a", 0, 0, 0], ["Ir", "12d", 0.25, 0, 0.5], ["Ge", "12e", 0.3166, 0, 0]], "relaxed_in": "r²SCAN", "starting_structure": "a calculated one from the Open Quantum Materials Database"}, "ground_state": {"method": "r²SCAN", "program": "dft", "energy_above_hull_meV_per_atom": 0, "magnetic_order": "none"}, "notes_on_the_results": {"notes": ["With an eighth of the points on the mesh for the Fermi surface, λ comes out within 1%. The full mesh's density of states is within 3% of the converged one. The phonons' own mesh wasn't refined."]}, "run_times": {"this_property": ["r²SCAN single point, 2 runs (17 atoms): 12 s (32 k-points) and 25 s (7×7×7 k-mesh) on 4 vCPUs (Intel Xeon).", "r²SCAN relaxation (17 atoms, 6×6×6 k-mesh, 3 steps): 6 s on 16 vCPUs (AMD EPYC).", "r²SCAN DFPT electron–phonon coupling with its ground state, Boltzmann resistivity and Eliashberg equations (17 atoms, 4×4×4 k-mesh, 2×2×2 q-mesh, 12×12×12 fine k- and q-mesh): 18 min on 60 vCPUs (Intel Xeon).", "Together these used 18 vCPU-hours."]}}